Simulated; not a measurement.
{"formula": "Sr5CaAl2O8F2", "space_group": "Fmm2", "property": "point defect", "of": {"defect": "O vacancy", "site": ["O", "8c", 0, 0.1471, 0.4831]}, "method": {"name": "r²SCAN supercell at one k-point, searched from several starting structures in PBEsol, corrected for its size, and set against HSE06's band edges", "program": "VASP 6.6.1, with our DFT code for the band edges and the permittivity, and pydefect 0.10.1 for the correction", "known_error": "Seven anion vacancies' levels were 0.6 eV from measured ones on average; formation energies were 0.5 eV off for Schottky and Frenkel pairs, nearly all in halides, and a like calculation of neutral oxygen vacancies was 0.8 eV off."}, "notes": ["The remaining notes are on the crystal's structure and ground state.", "The gap in r²SCAN is typically 20 to 30% too narrow, by our tests."], "caution": "Some of these results are doubtful; see the notes after them.", "values": {"host_band_gap_eV": 5.99, "stable_charges": [2, 1, 0], "further_charges_may_be_stable": true, "transition_levels": [{"charges": "+2/+1", "above_valence_band_eV": 3.32, "below_conduction_band_eV": 2.68}, {"charges": "+1/0", "above_valence_band_eV": 3.41, "below_conduction_band_eV": 2.58}], "formation_energy_with_fermi_level_at_valence_band_top_eV": {"+2": -5.52, "+1": -2.21, "0": 1.2}, "formation_energy_with_fermi_level_in_mid_gap_eV": 0.47, "growth_for_these_energies": {"favours_the_defect": "most", "chemical_potentials_from_elements_at_0_K_eV": {"O": -5.53}, "in_equilibrium_with": ["the phases into which the crystal would decompose, in its place", "solid SrF₂ from the Materials Project", "solid Sr₂Al₃O₆F (structure by analogy)", "solid Sr₃AlO₄F from the Materials Project", "solid Sr₆Al₇O₁₆ (structure by analogy)"]}, "opposite_growth": {"chemical_potentials_from_elements_at_0_K_eV": {"O": -1.1}, "in_equilibrium_with": ["the phases into which the crystal would decompose, in its place", "O₂ gas at 1000 K and 1 bar"], "adds_to_formation_energy_eV": 4.43}, "unpaired_electrons": {"+2": 0, "+1": 1, "0": 0}, "capture_of_a_carrier": {"charge_before": 1, "captures": "hole", "zero_phonon_line_eV": 3.32, "relaxation_energy_eV": 2.2, "mean_phonon_energy_meV": 39, "huang_rhys_factor": 57.0, "classical_barrier_to_nonradiative_capture_eV": 0.14, "emission_peak_if_radiative_eV": 1.12, "emission_width_at_300_K_eV": 0.86}}, "structure": {"cell": {"a": 9.514, "b": 11.077, "c": 9.41}, "sites": [["Sr", "4a", 0, 0, 0], ["Sr", "8b", 0.25, 0.25, 0.0903], ["Sr", "8d", 0.1678, 0, 0.3359], ["Ca", "4a", 0, 0, 0.6623], ["Al", "8c", 0, 0.2497, 0.3366], ["O", "8c", 0, 0.1471, 0.4831], ["O", "8c", 0, 0.1466, 0.1934], ["O", "16e", 0.1418, 0.1473, 0.8327], ["F", "8d", 0.2441, 0, 0.5872]], "relaxed_in": "r²SCAN", "starting_structure": "a calculated one from the Materials Project"}, "ground_state": {"method": "r²SCAN", "program": "our DFT code", "energy_above_hull_meV_per_atom": 9, "magnetic_order": "none"}, "notes_on_the_results": {"notes": ["Charges from +2 to 0 were calculated, in a supercell of 72 atoms whose images lie 9.5 Å apart. There, at one mean-value k-point, away from Γ, VASP relaxed eight defect structures with PBEsol, and then, with r²SCAN, the best at each charge that the defect held. A relaxation stops, often at its first step in the second functional, once it is predicted to gain under 4 meV more in the first or 8 meV in the second, and that gain is counted. One that runs out of steps may have up to 50 meV left. The size correction (after Kumagai and Oba) uses a static permittivity of 16.1 to 17.1 by axis. Of three sites it is on the one that is lowest at a charge of +2, by 0.43 and 0.65 eV in PBEsol. Its other charges were started only there, and on another site its levels may differ.", "Aligned by the mean electrostatic potential, HSE06's valence-band top lies 0.77 eV below r²SCAN's, and its conduction-band bottom 0.08 eV above r²SCAN's, whose gap is 5.14 eV with the supercell's settings. Unless it is said below, a deep level stays put while those edges move, so its depth changes by that edge's shift.", "At a charge of +2, one Al atom nearby moves 1.1 Å away from the site, and then has 4 O at 1.71 to 1.93 Å. At a charge of +1, with one unpaired electron and 66% of the atoms' spin on one Al and four O, its nearest Al (at first 1.79 Å away) moves about 0.15 Å outwards. At a charge of 0, its nearest Al (at first 1.79 Å away) moves about 0.05 Å inwards.", "These energies put the crystal 9 meV per atom above its competing phases of other formulas, which is within the functional's error, so it is taken as level with them, which narrows the chemical potentials' range or fixes them.", "At a charge of +1 the defect can capture a hole from the valence-band top, which frees 3.32 eV. The atoms then move, by 7.3 amu^½ Å in mass-weighted distance, and give 2.20 eV to phonons, so the emission peaks at 1.12 eV. Of that relaxation, 0.56 eV is the correction for the cell's size, mostly for the ions' polarisation beyond it. The motion and its forces are only those within the cell. By the forces that set off that motion, the phonons' mean energy is 39 meV, and so the Huang–Rhys factor is 57. That makes the band 0.69 eV wide at half its height in the cold, and 0.86 eV at 300 K. The two states' parabolas cross 0.14 eV up, which is the classical barrier to capture without light. Any error in HSE06's gap passes into these energies. Stiff modes rule the phonons' mean energy, so the Huang–Rhys factor is a lower bound. The hole is taken from its band's edge, though by this method it first traps itself in this crystal, by 0.77 eV, which would lower the zero-phonon line by as much. In our tests in GaN, this method's emission peaks were 0.15 to 0.9 eV too low.", "No run was made at a negative charge, since the search stops where PBEsol shows no level of the defect's own for more electrons, so such a state isn't ruled out.", "F₂ and O₂ are taken as no richer than at 1000 K and 1 bar, and all else is at 0 K. With the Fermi level less than 2.76 eV above the valence-band top its energy is below zero, so it would form until it had pushed the Fermi level back.", "The charge +1 is stable by only 0.05 eV, which is within this method's error, so it may not be stable at all. Only the nearest neighbours are listed, so longer bonds may be left out. HSE06 often makes so wide a gap too narrow, by a few tenths of an eV or, in the widest, by over 2 eV, so levels may lie further from one edge or both than is given, and one just inside the true gap may be missed. The edges' error also passes into the formation energies of charged states, and of those with a shallow or localised carrier."]}, "run_times": {"this_property": ["Our DFT code, r²SCAN single point (18 atoms, 36 k-points): 14 s on 4 vCPUs (Intel Xeon).", "Our DFT code, HSE06 single point with band energies (18 atoms, 3×3×3 k-mesh, bands at 2 k-points): 69 s on 16 vCPUs (Intel Xeon).", "Our DFT code, r²SCAN single point with band energies (18 atoms, 75 k-points, bands at 4 k-points): 16 s on 4 vCPUs (Intel Xeon).", "Our DFT code, r²SCAN DFPT Γ-point phonons, permittivity and Born charges with their ground state (18 atoms, 36 k-points, further k-points of its own for the field's response): 35 s on 16 vCPUs (AMD EPYC).", "pydefect, finite-size charge corrections, 10 runs: 1 to 4 s each on 4 vCPUs (AMD EPYC), summing to 25 s.", "Its runs, timed or not, include those on the perfect crystal, and any on an element, but not those behind its hull of competing phases."]}}